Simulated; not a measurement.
{"material": "amorphous As₄₀Ge₃₀Se₃₀", "nominal_atomic_percent": {"As": 40.0, "Ge": 30.0, "Se": 30.0}, "how_its_cells_were_made": "A learned potential (a NEP) cooled 6 melts of about 100 atoms (starting temperature 1200 K) at 0.7 K/ps, under 0.3 GPa, and another, PET-MAD, annealed them. VASP, in r²SCAN+rVV10 without spin, then relaxed each glass's atoms and volume at 0 K. The melts were cooled under a load, which was chosen to bring six trial glasses near their measured densities. So fast a quench leaves more disorder than a real glass has, and the composition may really crystallise or unmix.", "cell": "Number 5 of 6. One cell's values scatter about the glass's.", "atoms_in_the_cell": {"As": 40, "Ge": 30, "Se": 30}, "structure": {"method": "A learned potential's quench, last relaxed in r²SCAN+rVV10 by our DFT code.", "cubic_cell_side_angstrom": 13.79, "positions_angstrom": {"As": [[12.09, 12.85, 8.3], [1.33, 10.26, 3.52], [13.38, 12.96, 4.05], [4.23, 10.43, 5.3], [11.68, 5.22, 5.54], [6.34, 7.68, 5.59], [2.05, 9.74, 8.9], [6.87, 2.11, 2.69], [5.29, 10.3, 0.04], [0.81, 12.43, 0.93], [5.47, 8.95, 3.67], [4.2, 8.2, 10.88], [12.46, 0.68, 2.34], [11.77, 0.96, 9.86], [7.33, 12.97, 0.41], [5.35, 9.34, 7.25], [12.8, 9.3, 3.42], [13.34, 6.97, 6.18], [9.83, 6.88, 5.37], [8.4, 6.07, 7.27], [1.96, 4.92, 8.25], [6.88, 3.18, 0.44], [1.75, 10.8, 13.15], [2.2, 8.93, 5.43], [6.97, 13.18, 11.77], [9.19, 12.34, 10.82], [12.38, 4.64, 9.64], [6.01, 3.99, 6.45], [2.06, 7.31, 11.69], [1.46, 11.98, 9.83], [10.77, 8.08, 0.71], [3.36, 6.81, 7.85], [0.4, 8.27, 10.11], [5.5, 11.1, 11.47], [13.72, 11.06, 11.51], [4.08, 6.18, 0.71], [8.34, 12.28, 8.42], [10.06, 13.29, 6.94], [11.54, 11.43, 3.57], [5.13, 6.32, 9.55]], "Ge": [[2.64, 0.29, 0.87], [7.56, 5.89, 11.19], [7.32, 3.89, 4.36], [3.81, 7.37, 2.83], [6.73, 0.38, 8.1], [4.63, 5.94, 5.97], [10.23, 4.22, 7.33], [13.44, 0.02, 6.4], [12.31, 5.89, 13.63], [3.06, 1.14, 7.67], [13.14, 13.21, 12.75], [6.36, 5.43, 1.19], [3.21, 12.11, 11.64], [0.05, 6.36, 8.49], [10.01, 1.82, 8.26], [0.64, 3.48, 1.26], [9.3, 3.61, 13.63], [8.81, 8.27, 8.36], [9.63, 0.01, 0.49], [7.66, 10.17, 7.17], [8.95, 10.07, 11.84], [2.12, 5.05, 10.72], [4.41, 1.83, 3.24], [4.54, 2.15, 5.81], [13.36, 2.51, 8.87], [5.15, 7.95, 13.14], [7.75, 10.57, 0.18], [10.76, 10.9, 5.83], [11.44, 8.5, 6.44], [13.67, 4.5, 11.84]], "Se": [[1.78, 1.81, 9.61], [3.07, 2.81, 1.33], [6.26, 0.42, 5.76], [10.98, 4.35, 1.29], [0.45, 5.81, 1.38], [13.52, 2.58, 3.27], [9.4, 3.14, 5.18], [3.66, 0.49, 12.52], [3.92, 13.34, 2.77], [0.03, 2.31, 13.03], [12.83, 9.29, 1.02], [9.89, 1.59, 12.55], [0.72, 10.1, 6.92], [10.79, 8.61, 12.17], [8.5, 10.44, 5.01], [4.64, 13.73, 9.1], [7.42, 7.01, 13.46], [8.97, 9.49, 1.86], [7.5, 6.01, 3.2], [10.05, 0.88, 2.67], [2.21, 8.79, 1.84], [4.44, 4.42, 10.87], [11.08, 12.07, 13.6], [13.29, 2.4, 6.5], [9.69, 4.79, 11.55], [11.08, 8.64, 8.83], [2.0, 13.23, 6.44], [7.79, 2.15, 9.24], [7.62, 8.49, 10.47], [3.19, 5.46, 4.15]]}}, "density": {"method": "The volume that VASP's r²SCAN+rVV10 gave after the learned potential's quench.", "known_error": "It was about 4% under the measured density in 32 chalcogenide glasses and films.", "g_per_cm3": 4.78}, "thermal_conductivity": {"method": "Calculated by the harmonic theory of Allen and Feldman, in r²SCAN+rVV10 without spin, by our plane-wave PAW DFT code. That relaxed the cell's atoms again at its volume, to 0.003 eV/Å, and found its force constants by perturbation theory, at 300 eV and Γ. They were interpolated to 4×4×4 wavevectors, with the long-ranged forces of the Born charges. A mode's diffusivity sums its couplings to the others by the heat flux, and we gave that sum's delta function a Gaussian's standard deviation of 0.47 meV, which is four spacings of the lower half of the modes. The modes have Bose–Einstein statistics, and the structure is frozen at every temperature. Anharmonicity, the long free paths of sound waves, any electrons' heat and a film's interfaces are left out.", "known_error": "It usually reads low, and it failed its check on changes. For about 35 chalcogenide glasses and films at room temperature, it gave a median of about 0.75 of the measured value, and 0.6 to 1.15 for eight in ten. Most bulk selenides read about 0.7, as did Ge₂Sb₂Te₅, the best-measured film, while one laboratory's films and two Te-rich glasses mostly read high. It followed the changes among bulk Ge–Ga–Se glasses, but among like tellurides it did worse than assuming none. Other temperatures are unchecked, and many such glasses soften or crystallise below 600 K.", "at_300_k_w_per_m_k": 0.203, "along_x_y_and_z_at_300_k_w_per_m_k": [0.218, 0.206, 0.185], "by_temperature_w_per_m_k": {"100 K": 0.178, "150 K": 0.192, "200 K": 0.198, "250 K": 0.201, "300 K": 0.203, "400 K": 0.205, "500 K": 0.206, "600 K": 0.206}}, "dielectric_response": {"method": "Perturbation theory in r²SCAN+rVV10 by our DFT code, on one shifted k-point, with the ions' part from the harmonic modes at Γ. One soft mode can dominate that part in a cell.", "known_error": "These weren't checked against measurements, and defect levels in a quenched cell's gap can inflate them. In 99 chalcogenide cells the electronic constant was a median 6% above that of a method in VASP, and the static one 9%. In this cell, the program warned that the k-points may be too few for this response.", "electronic_dielectric_constant": 15.7, "static_dielectric_constant": 24.4, "mean_born_charges_e": {"As": -0.13, "Ge": 1.91, "Se": -1.74}}, "run_times": ["r²SCAN+rVV10 relaxation, perturbation theory with a field and Allen–Feldman sums in our DFT code (100 atoms): 935 s on 16 vCPUs (AMD EPYC)."]}